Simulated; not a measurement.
{"series": "Interstitials in monolayer MoSi₂N₄", "what_changes": "what is put in", "about": "These values are gathered from the members' own records, and the series may have further members that aren't given here. A pair of members is compared in the methods that have both. The methods disagree on it if two put it in opposite orders, each by more than any stated margin, and it's otherwise too close to tell if one is within that margin. Signs are counted likewise. A percentage is null where the mean size is within the margin. Agreement between methods doesn't show that they're right.", "quantities": [{"quantity": "the neutral defect's formation energy, with every element from its own phase, in eV", "methods_and_checks": ["Plane-wave DFT, of single defects or pairs in free-standing monolayers, in cells of 72 to 252 sites at Γ, with no spin–orbit coupling. Each charge's lowest shape and spin was searched for, and charged cells are corrected to a lone defect. HSE06, r²SCAN+rVV10 and rev-vdW-DF2 are relaxed on their own lattices. The screened hybrid, whose exact exchange follows the sheet's screening, is a single point on HSE06's structure. X_Y is X on a site of Y, v a vacancy, ad an adatom and i an interstitial. The levels missed their lab check, by about 15% of the gap against 12 that were measured on substrates, and ordered those no better than chance. HSE06's type of doping was right in 24 of 26 cases. No formation energy was checked against a measurement."], "members": [{"member": "N_i", "note": "At the charge 0 the same atoms were 1.3 eV lower as another defect, in HSE06, which isn't counted.", "HSE06": 6.18, "r²SCAN+rVV10": 5.87, "rev-vdW-DF2": 5.57}, {"member": "Si_i", "note": "At the charge 0 the same atoms were 3.2 eV lower as another defect, in HSE06, which isn't counted.", "HSE06": 7.53, "r²SCAN+rVV10": 7.55, "rev-vdW-DF2": 7.48}, {"member": "Mo_i", "note": "At the charge 0 the same atoms were 3.2 eV lower as another defect, in HSE06, which isn't counted.", "HSE06": 8.46, "r²SCAN+rVV10": 8.46, "rev-vdW-DF2": 8.01}], "agreement": {"margin": 0.1, "all methods": {"on_each_member's_sign": {"agree": 3, "disagree": 0}, "on_each_pair's_order": {"agree": 3, "disagree": 0}}, "r²SCAN+rVV10 against HSE06": {"on_each_member's_sign": {"agree": 3, "disagree": 0}, "on_each_pair's_order": {"agree": 3, "disagree": 0}, "mean_difference": -0.0967, "mean_absolute_difference_as_percent_of_the_mean_size": 1.5, "mean_absolute_difference_in_changes_between_members_as_percent_of_their_mean_size": 14.5}, "rev-vdW-DF2 against HSE06": {"on_each_member's_sign": {"agree": 3, "disagree": 0}, "on_each_pair's_order": {"agree": 3, "disagree": 0}, "mean_difference": -0.37, "mean_absolute_difference_as_percent_of_the_mean_size": 5.0, "mean_absolute_difference_in_changes_between_members_as_percent_of_their_mean_size": 24.6}}}, {"quantity": "the (+1/0) level, in eV above the middle of each method's own gap", "methods_and_checks": ["Plane-wave DFT, of single defects or pairs in free-standing monolayers, in cells of 72 to 252 sites at Γ, with no spin–orbit coupling. Each charge's lowest shape and spin was searched for, and charged cells are corrected to a lone defect. HSE06, r²SCAN+rVV10 and rev-vdW-DF2 are relaxed on their own lattices. The screened hybrid, whose exact exchange follows the sheet's screening, is a single point on HSE06's structure. X_Y is X on a site of Y, v a vacancy, ad an adatom and i an interstitial. The levels missed their lab check, by about 15% of the gap against 12 that were measured on substrates, and ordered those no better than chance. HSE06's type of doping was right in 24 of 26 cases. No formation energy was checked against a measurement."], "members": [{"member": "N_i", "note": "HSE06's gap is 2.28 eV. At the charge 0 the same atoms were 1.3 eV lower as another defect, in HSE06, which isn't counted.", "HSE06": -0.86, "screened hybrid": -0.91, "r²SCAN+rVV10": -0.92, "rev-vdW-DF2": -0.87}, {"member": "Si_i", "note": "HSE06's gap is 2.28 eV. At the charge 0 the same atoms were 3.2 eV lower as another defect, in HSE06, which isn't counted.", "HSE06": -0.55, "screened hybrid": -0.54, "r²SCAN+rVV10": -0.58, "rev-vdW-DF2": -0.62}, {"member": "Mo_i", "note": "HSE06's gap is 2.28 eV. At the charge 0 the same atoms were 3.2 eV lower as another defect, in HSE06, which isn't counted.", "HSE06": -0.44, "screened hybrid": -0.44, "r²SCAN+rVV10": -0.48, "rev-vdW-DF2": -0.48}], "agreement": {"margin": 0.1, "all methods": {"on_each_member's_sign": {"agree": 3, "disagree": 0}, "on_each_pair's_order": {"agree": 2, "disagree": 0, "too_close_to_tell": 1}}, "screened hybrid against HSE06": {"on_each_member's_sign": {"agree": 3, "disagree": 0}, "on_each_pair's_order": {"agree": 2, "disagree": 0, "too_close_to_tell": 1}, "mean_difference": -0.0133, "mean_absolute_difference_as_percent_of_the_mean_size": 3.2, "mean_absolute_difference_in_changes_between_members_as_percent_of_their_mean_size": 14.3}, "r²SCAN+rVV10 against HSE06": {"on_each_member's_sign": {"agree": 3, "disagree": 0}, "on_each_pair's_order": {"agree": 2, "disagree": 0, "too_close_to_tell": 1}, "mean_difference": -0.0433, "mean_absolute_difference_as_percent_of_the_mean_size": 7.0, "mean_absolute_difference_in_changes_between_members_as_percent_of_their_mean_size": 7.1}, "rev-vdW-DF2 against HSE06": {"on_each_member's_sign": {"agree": 3, "disagree": 0}, "on_each_pair's_order": {"agree": 3, "disagree": 0}, "mean_difference": -0.04, "mean_absolute_difference_as_percent_of_the_mean_size": 6.5, "mean_absolute_difference_in_changes_between_members_as_percent_of_their_mean_size": 14.3}}}, {"quantity": "the (0/-1) level, in eV above the middle of each method's own gap", "methods_and_checks": ["Plane-wave DFT, of single defects or pairs in free-standing monolayers, in cells of 72 to 252 sites at Γ, with no spin–orbit coupling. Each charge's lowest shape and spin was searched for, and charged cells are corrected to a lone defect. HSE06, r²SCAN+rVV10 and rev-vdW-DF2 are relaxed on their own lattices. The screened hybrid, whose exact exchange follows the sheet's screening, is a single point on HSE06's structure. X_Y is X on a site of Y, v a vacancy, ad an adatom and i an interstitial. The levels missed their lab check, by about 15% of the gap against 12 that were measured on substrates, and ordered those no better than chance. HSE06's type of doping was right in 24 of 26 cases. No formation energy was checked against a measurement."], "members": [{"member": "N_i", "note": "HSE06's gap is 2.28 eV. At the charge 0 the same atoms were 1.3 eV lower as another defect, in HSE06, which isn't counted. At the charge -1 the same atoms were 0.6 eV lower as another defect, in r²SCAN+rVV10's rough search, which isn't counted.", "HSE06": -0.06, "screened hybrid": -0.01, "r²SCAN+rVV10": -0.08, "rev-vdW-DF2": -0.18}, {"member": "Si_i", "note": "HSE06's gap is 2.28 eV. At the charge 0 the same atoms were 3.2 eV lower as another defect, in HSE06, which isn't counted.", "HSE06": 1.3, "screened hybrid": 1.3, "r²SCAN+rVV10": 1.16, "rev-vdW-DF2": 0.95}, {"member": "Mo_i", "note": "HSE06's gap is 2.28 eV. At the charge 0 the same atoms were 3.2 eV lower as another defect, in HSE06, which isn't counted.", "HSE06": 1.44, "screened hybrid": 1.38, "r²SCAN+rVV10": 1.26, "rev-vdW-DF2": 1.23}], "agreement": {"margin": 0.1, "all methods": {"on_each_member's_sign": {"agree": 2, "disagree": 0, "too_close_to_tell": 1}, "on_each_pair's_order": {"agree": 2, "disagree": 0, "too_close_to_tell": 1}}, "screened hybrid against HSE06": {"on_each_member's_sign": {"agree": 2, "disagree": 0, "too_close_to_tell": 1}, "on_each_pair's_order": {"agree": 2, "disagree": 0, "too_close_to_tell": 1}, "mean_difference": -0.00333, "mean_absolute_difference_as_percent_of_the_mean_size": 3.9, "mean_absolute_difference_in_changes_between_members_as_percent_of_their_mean_size": 7.3}, "r²SCAN+rVV10 against HSE06": {"on_each_member's_sign": {"agree": 2, "disagree": 0, "too_close_to_tell": 1}, "on_each_pair's_order": {"agree": 2, "disagree": 0, "too_close_to_tell": 1}, "mean_difference": -0.113, "mean_absolute_difference_as_percent_of_the_mean_size": 12.1, "mean_absolute_difference_in_changes_between_members_as_percent_of_their_mean_size": 10.7}, "rev-vdW-DF2 against HSE06": {"on_each_member's_sign": {"agree": 2, "disagree": 0, "too_close_to_tell": 1}, "on_each_pair's_order": {"agree": 3, "disagree": 0}, "mean_difference": -0.227, "mean_absolute_difference_as_percent_of_the_mean_size": 24.3, "mean_absolute_difference_in_changes_between_members_as_percent_of_their_mean_size": 15.3}}}]}